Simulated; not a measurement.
{"material": "Zr(0001) on Ti₂N(110) (anti-rutile structure)", "family": "metal films on conducting carbides and nitrides", "design": {"metal": "Zr(0001)", "substrate": "Ti2N(110)"}, "interface": "Zr(0001) on Ti₂N(110) (anti-rutile structure)", "metal_structure": "hcp", "model": "A clean film on a clean face, at 0 K. It is strained to a common cell with at least six of its atoms to a layer, and never to a smaller one or a multiple of that, even where the two lattices match, so it usually meets the face at many different sites. The work of adhesion is the work to part them, or twice the metal's surface energy if that is less. The contact angle follows from it by the Young–Dupré equation.", "method": "r²SCAN+rVV10 with PAW at 450 eV, in the DFT code. The learned potential PET-MAD searched for the face's reconstruction and the film's placing, and DFT relaxed the lowest that it found, with the ceramic's lower half held and the film's outer layers rigid. There is no dipole correction. Each material's crystal and surface energy, and an insulator's band edges, were calculated once beforehand, and aren't among this design's timed runs.", "check_against_measurements": {"summary": "The work of adhesion was compared with published wetting, mostly read at second hand (Samsonov 1980, Xiao 1996, Nicholas 1998, Frage 2002, and others). Nearly all is of liquid drops, whose works were divided by 0.78, the median ratio of the liquids' measured tensions to the calculated surface energies. Only six pairs on these crystals were scored, too few for a verdict. Changes between Ag, Cu, Co and Ni on TiN were 0.89 J/m² off, against 1.68 for predicting none. The one change of substrate was 2.7 J/m² off, against a single doubtful angle for Co on ZrN, so the least change is supported only for a change of metal. On TiN and TiC, Ag, Cu, Co and Sn came out 0.5 to 1.2 J/m² too high. Pairs that reacted in the laboratory or were disputed were left out, though some are allowed here, such as Co on TiC. The angle was not scored, and the height is unchecked. Those six are all on the rock salt structure. Two that were found later, Cu on Mo₂C and Ag on Ti₂SnC, were missed by 0.1 and 0.2 J/m². The second was calculated to wet fully, so its value is just twice silver's surface energy. The other structures are unchecked, as are films of Sb, Bi and compounds.", "properties": {"work of adhesion": {"bar": "missed, with an error in a change of 1.30 J/m² where at most 0.45 was allowed, on 4 independent changes where 8 were needed", "least_change_taken_as_resolved": "1.5 J/m²"}}}, "work_of_adhesion_J_per_m2": 3.62, "work_to_part_J_per_m2": 3.62, "work_to_part_before_sides_relax_J_per_m2": 4.33, "work_to_part_by_PET_MAD_J_per_m2": 3.28, "given_back_as_sides_relax_J_per_m2": {"film": 0.63, "ceramic": 0.08}, "contact_angle_degrees": 31, "metal_surface_energy_J_per_m2": 1.95, "ceramic_surface_energy_mean_of_both_faces_J_per_m2": 2.87, "first_layer_above_highest_ceramic_atom_angstrom": 1.77, "first_layer_to_nearest_ceramic_atom": {"Zr–Ti": {"least_angstrom": 2.75, "mean_angstrom": 2.89, "film_atoms": 12, "film_atoms_near_the_least": 10, "near_means_within_angstrom": 0.35}, "Zr–N": {"least_angstrom": 2.29, "mean_angstrom": 3.28, "film_atoms": 12, "film_atoms_near_the_least": 4, "near_means_within_angstrom": 0.35}}, "in_the_top_angstrom_of_a_cell_of_the_bare_face": "1 Ti", "area_angstrom2": 105.1, "film_principal_strains": [0.0299, -0.0606], "angle_as_laid_between_film_shortest_in_plane_bond_and_face_shortest_repeat_degrees": 10.1, "k_mesh": [3, 2, 1], "crystals": ["Ti₂N is indexed in P42/mnm, with a = 4.925 Å, c = 3.019 Å, as DFT relaxed it. It started from the Crystallography Open Database's entry 1100031, which PET-MAD relaxed first."], "structure_relaxed_by_PET_MAD": {"cell_angstrom": [[-6.965, -6.037, 0.0], [6.965, -9.056, 0.0], [0.0, 0.0, 30.479]], "elements": ["Ti", "Ti", "Ti", "Ti", "Ti", "N", "N", "N", "N", "N", "Ti", "Ti", "Ti", "Ti", "Ti", "Ti", "Ti", "Ti", "Ti", "Ti", "N", "N", "N", "N", "N", "Ti", "Ti", "Ti", "Ti", "Ti", "Ti", "Ti", "Ti", "Ti", "Ti", "Ti", "Ti", "Ti", "Ti", "Ti", "Ti", "Ti", "Ti", "Ti", "Ti", "N", "N", "N", "N", "N", "N", "N", "N", "N", "N", "Ti", "Ti", "Ti", "Ti", "Ti", "Ti", "Ti", "Ti", "Ti", "Ti", "N", "N", "N", "N", "N", "Ti", "Ti", "Ti", "Ti", "Ti", "Ti", "Ti", "Ti", "Ti", "Ti", "N", "N", "N", "N", "N", "Ti", "Ti", "Ti", "Ti", "Ti", "Zr", "Zr", "Zr", "Zr", "Zr", "Zr", "Zr", "Zr", "Zr", "Zr", "Zr", "Zr", "Zr", "Zr", "Zr", "Zr", "Zr", "Zr", "Zr", "Zr", "Zr", "Zr", "Zr", "Zr", "Zr", "Zr", "Zr", "Zr", "Zr", "Zr", "Zr", "Zr", "Zr", "Zr", "Zr", "Zr", "Zr", "Zr", "Zr", "Zr", "Zr", "Zr", "Zr", "Zr", "Zr", "Zr", "Zr", "Zr"], "positions_angstrom": [[3.482, -6.04, 5.5], [-3.482, -9.058, 5.5], [-3.482, -6.04, 5.5], [-3.482, -3.021, 5.5], [3.482, -9.058, 5.5], [3.481, -4.53, 6.791], [-3.484, -7.548, 6.791], [-3.484, -4.53, 6.791], [3.481, -10.567, 6.791], [3.481, -7.548, 6.791], [1.375, -4.53, 6.793], [-5.59, -7.548, 6.793], [1.375, -13.586, 6.793], [1.375, -10.567, 6.793], [1.375, -7.548, 6.793], [-1.378, -10.567, 6.791], [-1.378, -7.548, 6.791], [-1.378, -4.53, 6.791], [-1.378, -1.511, 6.791], [5.587, -7.548, 6.791], [-0.001, -12.076, 6.722], [-0.001, -9.058, 6.722], [-0.001, -6.039, 6.722], [-0.001, -3.02, 6.722], [-0.001, -0.002, 6.722], [3.482, -6.038, 8.202], [-3.483, -9.057, 8.202], [-3.483, -6.038, 8.202], [-3.483, -3.02, 8.202], [3.482, -9.057, 8.202], [-0.001, -12.075, 8.864], [-0.001, -9.056, 8.864], [-0.001, -6.037, 8.864], [-0.001, -3.019, 8.864], [6.964, -9.056, 8.864], [-2.067, -10.565, 10.272], [-2.067, -7.546, 10.272], [-2.067, -4.528, 10.272], [4.898, -10.565, 10.272], [4.898, -7.546, 10.272], [2.067, -4.528, 10.272], [-4.898, -7.546, 10.272], [-4.898, -4.528, 10.272], [2.067, -10.565, 10.272], [2.067, -7.546, 10.272], [-0.0, -10.565, 10.272], [-0.0, -7.546, 10.272], [-0.0, -4.528, 10.272], [-0.0, -1.509, 10.272], [-0.0, -13.584, 10.272], [3.482, -6.037, 10.272], [-3.482, -9.056, 10.272], [-3.482, -6.037, 10.272], [-3.482, -3.019, 10.272], [3.482, -9.056, 10.272], [-0.007, -12.074, 11.712], [-0.002, -9.061, 11.72], [0.006, -6.031, 11.722], [0.009, -3.017, 11.71], [0.002, 0.0, 11.637], [3.49, -6.029, 12.35], [-3.49, -9.066, 12.351], [-3.471, -6.062, 12.323], [-3.482, -3.023, 12.311], [3.471, -9.033, 12.322], [3.481, -4.528, 13.778], [-3.482, -7.557, 13.765], [-3.477, -4.53, 13.739], [3.471, -10.566, 13.731], [3.478, -7.537, 13.764], [1.356, -4.464, 13.866], [-5.59, -7.523, 13.842], [1.418, -13.662, 13.7], [1.408, -10.592, 13.703], [1.382, -7.525, 13.786], [-1.361, -10.625, 13.866], [-1.384, -7.575, 13.781], [-1.41, -4.498, 13.72], [-1.42, -1.433, 13.687], [5.587, -7.569, 13.852], [0.049, -12.137, 13.867], [0.014, -9.084, 13.858], [-0.016, -6.011, 13.855], [-0.051, -2.953, 13.865], [-0.003, -0.0, 13.656], [3.401, -6.023, 15.138], [-3.418, -9.066, 15.138], [-3.372, -6.047, 15.088], [-3.481, -3.017, 15.088], [3.378, -9.05, 15.091], [-1.548, -14.537, 17.023], [-0.587, -17.833, 16.182], [-4.99, -10.103, 17.303], [-4.544, -13.413, 17.439], [-4.036, -16.625, 17.519], [-2.77, -19.66, 17.517], [-7.139, -12.02, 16.147], [-6.805, -15.167, 16.161], [0.574, -12.3, 16.166], [1.547, -15.599, 16.998], [-2.418, -7.812, 17.469], [-2.021, -11.12, 17.332], [-1.379, -12.736, 19.803], [-0.724, -15.927, 19.611], [-4.871, -8.124, 19.753], [-4.307, -11.438, 19.887], [-3.685, -14.711, 19.912], [-3.11, -17.911, 19.988], [-7.252, -10.098, 19.526], [-6.815, -13.24, 19.441], [-6.262, -16.445, 19.408], [1.449, -13.563, 19.321], [-9.65, -12.1, 19.976], [-2.012, -9.388, 19.946], [-1.835, -14.517, 22.41], [-1.255, -17.787, 22.41], [-5.317, -9.989, 22.41], [-4.737, -13.259, 22.41], [-4.157, -16.529, 22.41], [-3.576, -19.799, 22.41], [-7.639, -12.001, 22.41], [-7.059, -15.271, 22.41], [0.487, -12.504, 22.41], [1.067, -15.774, 22.41], [-2.996, -7.976, 22.41], [-2.415, -11.247, 22.41], [-1.255, -12.756, 24.979], [-0.674, -16.026, 24.979], [-4.737, -8.228, 24.979], [-4.157, -11.498, 24.979], [-3.576, -14.768, 24.979], [-2.996, -18.038, 24.979], [-7.059, -10.24, 24.979], [-6.478, -13.51, 24.979], [-5.898, -16.781, 24.979], [1.647, -14.014, 24.979], [-9.38, -12.253, 24.979], [-1.835, -9.486, 24.979]]}, "structure_relaxed_by_DFT": {"cell_angstrom": [[-6.965, -6.037, 0.0], [6.965, -9.056, 0.0], [0.0, 0.0, 30.479]], "elements": ["Ti", "Ti", "Ti", "Ti", "Ti", "N", "N", "N", "N", "N", "Ti", "Ti", "Ti", "Ti", "Ti", "Ti", "Ti", "Ti", "Ti", "Ti", "N", "N", "N", "N", "N", "Ti", "Ti", "Ti", "Ti", "Ti", "Ti", "Ti", "Ti", "Ti", "Ti", "Ti", "Ti", "Ti", "Ti", "Ti", "Ti", "Ti", "Ti", "Ti", "Ti", "N", "N", "N", "N", "N", "N", "N", "N", "N", "N", "Ti", "Ti", "Ti", "Ti", "Ti", "Ti", "Ti", "Ti", "Ti", "Ti", "N", "N", "N", "N", "N", "Ti", "Ti", "Ti", "Ti", "Ti", "Ti", "Ti", "Ti", "Ti", "Ti", "N", "N", "N", "N", "N", "Ti", "Ti", "Ti", "Ti", "Ti", "Zr", "Zr", "Zr", "Zr", "Zr", "Zr", "Zr", "Zr", "Zr", "Zr", "Zr", "Zr", "Zr", "Zr", "Zr", "Zr", "Zr", "Zr", "Zr", "Zr", "Zr", "Zr", "Zr", "Zr", "Zr", "Zr", "Zr", "Zr", "Zr", "Zr", "Zr", "Zr", "Zr", "Zr", "Zr", "Zr", "Zr", "Zr", "Zr", "Zr", "Zr", "Zr", "Zr", "Zr", "Zr", "Zr", "Zr", "Zr"], "positions_angstrom": [[3.482, -6.04, 5.5], [-3.482, -9.058, 5.5], [-3.482, -6.04, 5.5], [-3.482, -3.021, 5.5], [3.482, -9.058, 5.5], [3.481, -4.53, 6.791], [-3.484, -7.548, 6.791], [-3.484, -4.53, 6.791], [3.481, -10.567, 6.791], [3.481, -7.548, 6.791], [1.375, -4.53, 6.793], [-5.59, -7.548, 6.793], [1.375, -13.586, 6.793], [1.375, -10.567, 6.793], [1.375, -7.548, 6.793], [-1.378, -10.567, 6.791], [-1.378, -7.548, 6.791], [-1.378, -4.53, 6.791], [-1.378, -1.511, 6.791], [5.587, -7.548, 6.791], [-0.001, -12.076, 6.722], [-0.001, -9.058, 6.722], [-0.001, -6.039, 6.722], [-0.001, -3.02, 6.722], [-0.001, -0.002, 6.722], [3.482, -6.038, 8.202], [-3.483, -9.057, 8.202], [-3.483, -6.038, 8.202], [-3.483, -3.02, 8.202], [3.482, -9.057, 8.202], [-0.001, -12.075, 8.864], [-0.001, -9.056, 8.864], [-0.001, -6.037, 8.864], [-0.001, -3.019, 8.864], [6.964, -9.056, 8.864], [-2.067, -10.565, 10.272], [-2.067, -7.546, 10.272], [-2.067, -4.528, 10.272], [4.898, -10.565, 10.272], [4.898, -7.546, 10.272], [2.067, -4.528, 10.272], [-4.898, -7.546, 10.272], [-4.898, -4.528, 10.272], [2.067, -10.565, 10.272], [2.067, -7.546, 10.272], [0.0, -10.565, 10.272], [0.0, -7.546, 10.272], [0.0, -4.528, 10.272], [0.0, -1.509, 10.272], [0.0, -13.584, 10.272], [3.482, -6.037, 10.272], [-3.482, -9.056, 10.272], [-3.482, -6.037, 10.272], [-3.482, -3.019, 10.272], [3.482, -9.056, 10.272], [-0.006, -12.07, 11.711], [-0.004, -9.059, 11.715], [0.002, -6.031, 11.72], [0.004, -3.022, 11.71], [-0.0, -0.0, 11.634], [3.471, -6.026, 12.351], [-3.487, -9.066, 12.351], [-3.472, -6.055, 12.32], [-3.491, -3.022, 12.31], [3.459, -9.038, 12.322], [3.475, -4.53, 13.749], [-3.49, -7.555, 13.739], [-3.49, -4.531, 13.719], [3.467, -10.574, 13.716], [3.473, -7.535, 13.734], [1.343, -4.467, 13.863], [-5.603, -7.534, 13.843], [1.396, -13.658, 13.722], [1.401, -10.586, 13.721], [1.372, -7.534, 13.786], [-1.36, -10.615, 13.834], [-1.388, -7.563, 13.766], [-1.418, -4.498, 13.723], [-1.421, -1.436, 13.701], [5.586, -7.565, 13.829], [0.039, -12.135, 13.868], [0.005, -9.083, 13.839], [-0.019, -6.007, 13.848], [-0.06, -2.959, 13.868], [-0.005, -0.002, 13.678], [3.412, -6.025, 15.113], [-3.39, -9.074, 15.106], [-3.386, -6.052, 15.062], [-3.505, -3.031, 15.076], [3.377, -9.039, 15.058], [-1.572, -14.525, 16.93], [-0.628, -17.823, 16.202], [-4.945, -9.998, 17.181], [-4.531, -13.459, 17.373], [-3.957, -16.612, 17.443], [-2.796, -19.665, 17.453], [-7.096, -12.031, 16.137], [-6.859, -15.159, 16.139], [0.508, -12.226, 16.208], [1.45, -15.41, 16.843], [-2.482, -7.737, 17.432], [-2.133, -11.074, 17.298], [-1.35, -12.768, 19.666], [-0.737, -16.028, 19.461], [-4.895, -8.045, 19.652], [-4.303, -11.446, 19.775], [-3.633, -14.728, 19.796], [-3.082, -17.974, 19.85], [-7.189, -10.171, 19.449], [-6.786, -13.342, 19.431], [-6.216, -16.549, 19.417], [1.478, -13.695, 19.437], [-9.572, -12.101, 19.918], [-2.025, -9.385, 19.837], [-1.812, -14.514, 22.303], [-1.232, -17.784, 22.303], [-5.295, -9.986, 22.303], [-4.714, -13.256, 22.303], [-4.134, -16.526, 22.303], [-3.554, -19.796, 22.303], [-7.617, -11.998, 22.303], [-7.036, -15.268, 22.303], [0.509, -12.502, 22.303], [1.09, -15.772, 22.303], [-2.973, -7.974, 22.303], [-2.393, -11.244, 22.303], [-1.232, -12.753, 24.872], [-0.652, -16.023, 24.872], [-4.714, -8.225, 24.872], [-4.134, -11.495, 24.872], [-3.554, -14.765, 24.872], [-2.973, -18.036, 24.872], [-7.036, -10.238, 24.872], [-6.456, -13.508, 24.872], [-5.875, -16.778, 24.872], [1.67, -14.011, 24.872], [-9.358, -12.25, 24.872], [-1.812, -9.483, 24.872]]}, "run_times": ["search of a film's placings with PET-MAD (138 atoms): 116 s on 16 vCPUs (AMD EPYC).", "r²SCAN+rVV10 relaxation of a slab, 5 runs (48 to 138 atoms): 59 to 581 s each on 16 vCPUs (AMD EPYC)."]}